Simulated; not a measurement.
{"formula": "Mg7In", "space_group": "I4/mmm", "property": "Bader charges", "method": {"name": "r²SCAN, with Bader's analysis of the density", "program": "our DFT code", "known_error": "In our tests on over 100 crystals, our DFT code's and VASP's mean charges of an element differed by 0.01 e in the median, and by about 0.3 e at most, in perchlorates, where our DFT code's match a calculation with all the electrons."}, "notes": ["Sites are numbered by element in the order of the structure's list, and are given only where an element's atoms differ by 0.05 e or more.", "A Bader charge is not an oxidation state: in a salt it's usually smaller, and in an alloy it also counts how the atoms share the space.", "Our own script averages the atoms' charges, and gives any maximum of the density on a bond between two like atoms of a non-metal or metalloid to those atoms.", "Electrons between the atoms, as in an electride, count as an atom's unless the density has a maximum there."], "values": {"mean_charges_e": {"Mg": 0.48, "In": -3.38}, "charges_of_unlike_sites_e": {"Mg1": 1.12, "Mg2": 0.15, "Mg3": 0.49}, "mean_basin_volumes_Å3": {"Mg": 17.7, "In": 56.0}}, "structure": {"cell": {"a": 4.467, "c": 18.014}, "sites": [["Mg", "2a", 0, 0, 0], ["Mg", "4e", 0, 0, 0.2481], ["Mg", "8g", 0, 0.5, 0.1234], ["In", "2b", 0, 0, 0.5]], "relaxed_in": "r²SCAN", "starting_structure": "a calculated one from the Alexandria database"}, "ground_state": {"method": "r²SCAN", "program": "our DFT code", "energy_above_hull_meV_per_atom": 10, "magnetic_order": "none"}, "run_times": {"this_property": ["Our DFT code, r²SCAN single point with Bader charges (8 atoms, 512 k-points): 20 s on 4 vCPUs (AMD EPYC)."]}}